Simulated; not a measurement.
{"formula": "W2NCl8", "space_group": "P-1", "property": "band gap", "method": {"name": "HSE06, without phonons or spin–orbit coupling", "program": "dft", "known_error": "We have no test on such magnets, and in our tests on 44 magnetic insulators of 3d metals HSE06 missed the measured gap by 0.7 eV on average."}, "notes": ["The least direct gap is taken within one spin.", "HSE06's band edges were sought on its k-mesh, at points where the ground state's bands lie at or near their edges, and where its own levels pointed to a narrower gap. So a place that symmetry doesn't fix is usually taken from those bands, and is only rough.", "Spin–orbit coupling, which is left out, may change this gap.", "An atomic sphere holds only a third to three quarters of a 4d or 5d ion's spin.", "Coordinates of k are in the reciprocal axes of the conventional cell.", "The remaining notes are on the crystal's structure and ground state.", "r²SCAN+U+rVV10 can choose the wrong magnetic order, or give one to a crystal that really has none."], "caution": "The crystal's structure or ground state is in some doubt; see the notes after the results.", "structure": {"cell": {"a": 6.237, "b": 6.308, "c": 6.953, "alpha": 89.76, "beta": 98.73, "gamma": 97.11}, "sites": [["W", "2i", 0.0528, 0.904, 0.7678], ["N", "1a", 0, 0, 0], ["Cl", "2i", 0.1128, 0.8036, 0.4129], ["Cl", "2i", 0.218, 0.6142, 0.8758], ["Cl", "2i", 0.2803, 0.2954, 0.3115], ["Cl", "2i", 0.3791, 0.1144, 0.7767]], "relaxed_in": "r²SCAN+U+rVV10 (U = 3 eV on W)", "starting_structure": "a calculated one from the Materials Project"}, "values": {"band_gap_eV": 1.1, "gap_type": "indirect", "valence_top_at": "zone-boundary point k = (0.5, −0.5, 0)", "conduction_bottom_at": "zone-boundary point k = (0.5, 0, −0.5)", "least_direct_gap_eV": 1.26, "least_direct_gap_at": "near k = (0.16, −0.39, 0.17)", "band_gap_with_spin_orbit_eV": null, "sizes_of_the_largest_moments_within_atomic_spheres_μB": {"W": 0.22, "N": 0.14}}, "ground_state": {"method": "r²SCAN+U+rVV10", "program": "dft", "energy_above_hull_meV_per_atom": 40, "band_gap_eV": 1.08, "band_gap_with_spin_orbit_eV": 1.07, "magnetic_order": "ferromagnetic", "kind_of_order_is_decided_in_this_method": false}, "notes_on_the_results": {"notes": ["Both edges belong to the majority spin.", "HSE06 with spin–orbit coupling isn't set up here for magnets. The change that the coupling makes in r²SCAN+U+rVV10 would leave a gap of 1.09 eV, but what it does to this partly filled shell there needn't hold in HSE06.", "The remaining notes are on the crystal's structure and ground state.", "The magnetic order is undecided, since the lowest states are too close to rank with confidence."]}, "run_times": {"this_property": ["HSE06 single point with band energies (11 atoms, 30 k-points, bands at 7 k-points, spin-polarised): 49 s on 16 vCPUs (AMD EPYC)."]}}